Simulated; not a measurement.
{"title": "HF breaking the Si–O back bond of (*O)₃Si(OH), with H₂O as the proton's relay, on amorphous SiO₂ with 2.1 OSiMe₃ and 2.1 OH per nm², at site 2", "sort": "cleavage of a back bond", "process": "chemical etching, by neutral molecules or atoms in a vacuum, with no ions, light or solvent", "equation": "(*O)₃Si(OH) + HF(g) + H₂O(g) → (*O)₂SiF(OH) + *OH + H₂O(g)", "notation": "A star marks an atom that is bound to the rest of the solid, a dot a dangling bond, and (g) one molecule or atom in the gas.", "surface": "amorphous SiO₂ with 2.1 OSiMe₃ and 2.1 OH per nm². The values are those of this slab's site 2 alone, and a glass's other sites can differ widely, even with the same formula.", "molecules": ["HF, hydrogen fluoride", "H₂O, water"], "series": [{"series": "A molecule breaks one of a surface atom's bonds (the etchant: HF; the surface: amorphous SiO₂ with 2.1 OSiMe₃ and 2.1 OH per nm²; the site: 2; the bond: to *O (a back bond); the atom's end groups: (OH); the atom's bonds to the solid: 3)", "what_changes": "the proton's relay", "here": "H₂O"}, {"series": "A molecule breaks one of a surface atom's bonds (the etchant: HF; the proton's relay: H₂O; the atom's end groups: (OH); the atom's bonds to the solid: 3; the kind of bond: one to the solid)", "what_changes": "the surface and its site, and where an atom has unlike bonds the one that breaks", "here": "amorphous SiO₂ with 2.1 OSiMe₃ and 2.1 OH per nm²; site 2; (*O)₃Si(OH); bond to *O (a back bond)"}], "method": {"slab": "The slab was cut from a glass that the learned potential PET-MAD-S 1.6 quenched from the melt, and that r²SCAN+rVV10 relaxed to zero stress. Its lower part is held, and the cut bonds there are capped with H or OH. That potential chose which silanols to condense, and annealed the top, and r²SCAN+rVV10 then chose among several forms. SiMe₃ took the place of H in half of the silanols. For this record DFT relaxed all but the 34 held atoms of the slab's 137 (Si₃₂C₉H₃₆O₆₀), in a periodic cell of 12.05 by 12.04 Å at 91° (1.45 nm²) that is 27.5 Å high. The cell's sides and the held atoms' places were set beforehand, with our DFT code, another plane-wave PAW code.", "dft": "Plane-wave PAW DFT in VASP 6.6.1, with a cutoff of 500 eV, the Γ point alone, Gaussian smearing of 0.01 eV and a dipole correction. Each gas is one molecule in a box, at the same cutoff. The PAW datasets are VASP's C_GW_new, F_GW_new, H_GW, O_GW_new and Si, whose projectors are applied in real space on slabs. Structures were converged on r²SCAN+rVV10's own forces, to 0.03 eV/Å unless a doubt says otherwise, by our optimiser, in which a learned potential only chooses the next point. Each energy is then a single point from a fresh start, with its total moment held at a whole number. Where a closed shell on a slab had orbitals that polarise easily, or a narrow gap, a start with opposed moments was tried too, and a triplet if that won, if the gap was narrow or, in r²SCAN+rVV10, if one atom had filled and empty levels close together. A molecule with a small gap was tried at other total moments. Other methods began from r²SCAN+rVV10's moments, and on a slab kept an open shell's total. The lowest state is given, and that search can miss a lower one. The values in HSE06-D3(BJ), rev-vdW-DF2 and RPBE are such single points on r²SCAN+rVV10's structures, and not those methods' own minima or saddles. RPBE has no dispersion term, so can put a state that dispersion binds, as it does a large adsorbed molecule, far too high. Short launches in RPBE start each run, seed its spins, and print the charges of r²SCAN+rVV10's orbitals, which they then hold still. Their energies and forces, of which VASP can warn, aren't used. HSE06's exact exchange is on VASP's coarser grid (PRECFOCK = Fast), which by an estimate puts about 1% of such cases off by 0.02 to 0.05 eV, or over 10% of a small value.", "search": "Paths were searched with the potential PET-MAD (PET-MAD-S 1.6, learned from r²SCAN without spin), with D3(BJ) added. From 3 choices of reacting atoms it relaxed 179 poses with the bonds half made, tried to climb from 31 of them to saddles, and drove the bonds from 16 other starts, and found 17 paths, repeats included. 7 of the lowest paths were then tried in DFT. The record gives one that runs downhill from the gas if there is one, and otherwise the lowest, preferring those without side reactions. Each saddle has a negative curvature in DFT, and was followed down on both sides. A lower path, or another reaction altogether, may exist. Any barrier between the gas and the path's start wasn't searched for in DFT. Beside those counts, a second search from 40 new starts, with another learned potential, offered DFT two further paths. The lowest product was also sought by a second search, from new starts. Adsorbed forms were then sought again, by 236 relaxations on PET-MAD, this time also keeping those in which a proton passes to a base. DFT relaxed none of the new forms.", "clusters": "A value “on a cluster” is the slab's in HSE06-D3(BJ), plus the named method's less HSE06-D3(BJ)'s on H9FO5Si2, which is cut from each structure around the reacting atoms, with H on its 5 cut bonds. A gas is its own cluster. Those runs are PySCF's, all-electron and scalar-relativistic (X2C), with density fitting and no counterpoise correction. The functionals are in x2c-TZVPPall with added diffuse functions, and the VV10 and rVV10 terms are evaluated on densities that were converged without them. CCSD(T) is on restricted Hartree–Fock orbitals in x2c-TZVPPall, with a frozen core, and without the empty natural orbitals that MP2 and HSE06 hardly fill. MP2 adds those orbitals and the step to x2c-QZVPPall with diffuse functions, without extrapolating. Whatever the cluster leaves out, such as most of a molecule's binding by dispersion, stays the hybrid's. As a test of the cut, the change from r²SCAN+rVV10 to HSE06-D3(BJ) in the barrier differs by 0.05 eV between cluster and slab, or 4% of that value. In six steps of deposition, ωB97M-V's values on a cluster lay a mean 0.07 eV (6%) from its values on the whole slab in our DFT code, mostly binding more, and 0.19 eV (25%) for one adsorption.", "zero_point_terms": "They are harmonic, from the vibrations of 12 atoms at and around the reacting bonds, with all the others held. DFT's are from central differences of 0.03 Å, which soften the turning of an X–H, so that a free H₂'s or HF's reads up to about 200i cm⁻¹. "}, "known_errors": ["Where 17 saddles from the same search were set against experiments, mostly for small molecules on silicon and metals, r²SCAN+rVV10's energy from the gas was off by 0.38 eV on average (70% of their mean size), and too low in 16. Against seven measured activation energies of eliminations from silanes, halodisilanes and germanes in the gas, r²SCAN+rVV10 with zero-point terms was off by 0.18 eV on average (8%), and missed our mark on the changes between like reactions (0.28 eV off, or about 100% of their mean size). On those molecules ωB97M-V (7%) and CCSD(T) (5%) met our marks. The highest step of one atom's removal didn't predict the measured activation energies of eight whole etches of Si and SiO₂, and missed our mark. Three of those, all by halogens or their atoms, had a stage for which no path to a stable product was found, and the other five were off by 0.8 eV on average (about 80%). These checks, and any counts of repeated searches, are from calculations in our DFT code, another code. The quickest 26 of 28 steps that were searched afresh in both codes had the same sort of outcome, though in one a search found only a part of the path. Their r²SCAN+rVV10 barriers and other energies differed by a mean 0.018 eV (under 2%), and by at most 0.05 eV but for two reaction energies (0.13 and 0.28 eV), whose searches probably found different products. The other 2 weren't compared.", "In a random 44 steps with a whole barrier, a harder search from another seed moved that by a mean 0.04 eV (3%), and lowered no highest saddle by over 0.05 eV, but in two it found only a barrier 0.3 or 0.5 eV (5 or 48%) higher. Of eight with a partial or stray path, it lowered one by 1.05 eV (75% of those barriers' mean). Of 11 with no barrier, it gave a saddle in one. ", "Energies are electronic ones, extrapolated to no smearing, with no zero-point, thermal or entropy terms and no spin–orbit coupling. They hold for this slab and coverage, and the slab's size wasn't varied for this case.", "A lower adsorbed form may still lie nearby. "], "doubts": ["This is one patch of 1.5 nm² of one glass, whose sites differ from each other and from other patches'. It has strained small rings, and hollows about 5 Å deep.", "Some of these results are doubtful; see the notes after them."], "reacting_bonds": {"mechanism_searched": "The reacting Si atom gains F, and the O atom from which it parts gains H. The proton goes by way of H₂O, which takes it and gives up one of its own.", "site_and_mechanism": "by a relay", "bonds_to_form": ["Si69–F138", "O140–H139", "O76–H141"], "bonds_to_break": ["F138–H139", "O140–H141", "Si69–O76"]}, "outcome": "Two saddles were found on the path. The step's largest rise is from the adsorbed complex to the products apart. The path's end is barely a minimum, and would hardly last.", "values": [{"quantity": "barrier", "definition": "The energy of saddle 2 less that of the adsorbed complex. It's the path's largest rise from a minimum to a later saddle. The path itself starts 0.25 eV above the latter, and no barrier between those two was calculated.", "eV": {"r²SCAN+rVV10": 1.48, "CCSD(T) on a cluster": 1.55, "HSE06-D3(BJ)": 1.61, "rev-vdW-DF2": 1.53, "RPBE": 1.88, "ωB97M-V on a cluster": 1.5}, "agreement": "The slab's 3 methods with dispersion span 0.13 eV, or 9% of r²SCAN+rVV10's value.", "zero_point_term_to_add_eV": {"r²SCAN+rVV10": -0.02}}, {"quantity": "saddle's energy from the gas", "definition": "The energy of saddle 2 less that of the reactants apart. It's negative where the saddle lies below the gas's level.", "eV": {"r²SCAN+rVV10": 0.27, "CCSD(T) on a cluster": 0.55, "HSE06-D3(BJ)": 0.5, "rev-vdW-DF2": 0.41, "RPBE": 1.31, "ωB97M-V on a cluster": 0.43}, "agreement": "The slab's 3 methods with dispersion agree on the sign, and span 0.23 eV, or 85% of r²SCAN+rVV10's value. RPBE, without dispersion, has the same sign as r²SCAN+rVV10.", "zero_point_term_to_add_eV": {"r²SCAN+rVV10": 0.18}}, {"quantity": "reverse barrier", "definition": "The energy of saddle 2 less that of the path's end. It's the largest such rise on the way back from the path's end.", "eV": {"r²SCAN+rVV10": 0.03, "CCSD(T) on a cluster": 0.06, "HSE06-D3(BJ)": 0.04, "rev-vdW-DF2": 0.02, "RPBE": 0.06, "ωB97M-V on a cluster": 0.03}, "agreement": "The slab's 3 methods with dispersion span 0.02 eV.", "zero_point_term_to_add_eV": {"r²SCAN+rVV10": -0.01}}, {"quantity": "largest rise", "definition": "Each method's own largest rise from one state to a later one, between the reactants and the products, among the states that it calculated. In r²SCAN+rVV10 it's from the adsorbed complex to the products apart. In r²SCAN+rVV10 its surface after the step lies 1.72 eV above the lowest product found, so a better way to the gas may need up to that much less.", "eV": {"r²SCAN+rVV10": 1.91, "CCSD(T) on a cluster": 1.86, "HSE06-D3(BJ)": 1.97, "rev-vdW-DF2": 1.93, "RPBE": 1.95, "ωB97M-V on a cluster": 1.86}, "agreement": "The slab's 3 methods with dispersion span 0.06 eV, or 3% of r²SCAN+rVV10's value.", "zero_point_term_to_add_eV": {"r²SCAN+rVV10": -0.09}}, {"quantity": "adsorption energy", "definition": "The energy of the adsorbed complex less that of the reactants apart. It's negative where the gas binds, before it reacts. Only places near the reacting sites were searched.", "eV": {"r²SCAN+rVV10": -1.22, "CCSD(T) on a cluster": -0.99, "HSE06-D3(BJ)": -1.11, "rev-vdW-DF2": -1.12, "RPBE": -0.57, "ωB97M-V on a cluster": -1.06}, "agreement": "The slab's 3 methods with dispersion agree on the sign, and span 0.11 eV, or 9% of r²SCAN+rVV10's value. RPBE, without dispersion, has the same sign as r²SCAN+rVV10.", "zero_point_term_to_add_eV": {"r²SCAN+rVV10": 0.2}}, {"quantity": "reaction energy", "definition": "The energy of the products apart less that of the reactants apart. It's negative where the step releases energy. The surface after was relaxed from this path's end, and may not be in its lowest form.", "eV": {"r²SCAN+rVV10": 0.7, "CCSD(T) on a cluster": 0.87, "HSE06-D3(BJ)": 0.86, "rev-vdW-DF2": 0.81, "RPBE": 1.38, "ωB97M-V on a cluster": 0.79}, "agreement": "The slab's 3 methods with dispersion agree on the sign, and span 0.16 eV, or 23% of r²SCAN+rVV10's value. RPBE, without dispersion, has the same sign as r²SCAN+rVV10.", "zero_point_term_to_add_eV": {"r²SCAN+rVV10": 0.12}}, {"quantity": "reaction energy to the lowest product found", "definition": "The same equation's energy, to the lowest product found, which another step's search on this surface had reached, and DFT relaxed again here. No path to that product was calculated. This case's series take this value. Its route or site: by a relay. In it O58 is bonded to H141 and Si43; Si69 is bonded to F138, O76, O90 and O77; F138 is bonded to Si69; H141 is bonded to O58.", "eV": {"r²SCAN+rVV10": -1.02, "HSE06-D3(BJ)": -0.87, "rev-vdW-DF2": -0.94, "RPBE": -0.65}, "agreement": "The slab's 3 methods with dispersion agree on the sign, and span 0.15 eV, or 15% of r²SCAN+rVV10's value. RPBE, without dispersion, has the same sign as r²SCAN+rVV10."}, {"quantity": "reaction energy before anything leaves", "definition": "The energy of the path's end less that of the reactants apart.", "eV": {"r²SCAN+rVV10": 0.24, "CCSD(T) on a cluster": 0.5, "HSE06-D3(BJ)": 0.46, "rev-vdW-DF2": 0.4, "RPBE": 1.25, "ωB97M-V on a cluster": 0.4}, "agreement": "The slab's 3 methods with dispersion agree on the sign, and span 0.22 eV, or 92% of r²SCAN+rVV10's value. RPBE, without dispersion, has the same sign as r²SCAN+rVV10.", "zero_point_term_to_add_eV": {"r²SCAN+rVV10": 0.19}}, {"quantity": "desorption energy of what leaves", "definition": "The energy of the products apart less that of the path's end. It includes the surface's relaxation afterwards, and no barrier to it was searched for. In r²SCAN+rVV10 its surface after the step lies 1.72 eV above the lowest product found, so a better way to the gas may need up to that much less.", "eV": {"r²SCAN+rVV10": 0.45, "CCSD(T) on a cluster": 0.37, "HSE06-D3(BJ)": 0.4, "rev-vdW-DF2": 0.41, "RPBE": 0.13, "ωB97M-V on a cluster": 0.39}, "agreement": "The slab's 3 methods with dispersion agree on the sign, and span 0.05 eV, or 11% of r²SCAN+rVV10's value. RPBE, without dispersion, has the same sign as r²SCAN+rVV10.", "zero_point_term_to_add_eV": {"r²SCAN+rVV10": -0.07}}], "rate_constants": {"about": "log₁₀ of rates in s⁻¹ over one saddle at one site, by harmonic transition-state theory. Each takes its method's energies, and r²SCAN+rVV10's quantum vibrations of the atoms that the zero-point terms cover, with those under 50 cm⁻¹ raised to that. The spread is that of the methods with dispersion. It isn't the whole error, since tunnelling, other paths, anharmonic motion and the other atoms' entropy are left out. None is given where a barrier is too low for the theory, or from a molecule that the method binds by under 3kT. They haven't been checked against measurements, and aren't rates of growth or etching.", "tables": [{"of": "From the adsorbed complex over saddle 2. The molecule can desorb instead, so this doesn't rank gases by how readily they react. The products lie above this saddle, so the whole step can be far slower.", "rates": [{"celsius": 25, "log10_per_second": {"r²SCAN+rVV10": -12.1, "CCSD(T) on a cluster": -13.1, "HSE06-D3(BJ)": -14.2, "rev-vdW-DF2": -12.9, "RPBE": -18.8, "ωB97M-V on a cluster": -12.3}, "spread_in_decades": 2.1}, {"celsius": 250, "log10_per_second": {"r²SCAN+rVV10": -1.2, "CCSD(T) on a cluster": -1.8, "HSE06-D3(BJ)": -2.4, "rev-vdW-DF2": -1.6, "RPBE": -5.0, "ωB97M-V on a cluster": -1.3}, "spread_in_decades": 1.2}, {"celsius": 600, "log10_per_second": {"r²SCAN+rVV10": 4.7, "CCSD(T) on a cluster": 4.3, "HSE06-D3(BJ)": 4.0, "rev-vdW-DF2": 4.4, "RPBE": 2.4, "ωB97M-V on a cluster": 4.6}, "spread_in_decades": 0.7}]}, {"of": "Backwards from the path's end over saddle 2. The molecule can desorb instead, so this doesn't rank gases by how readily they react.", "rates": [{"celsius": 25, "log10_per_second": {"r²SCAN+rVV10": null, "CCSD(T) on a cluster": 11.5, "HSE06-D3(BJ)": null, "rev-vdW-DF2": null, "RPBE": null, "ωB97M-V on a cluster": null}}, {"celsius": 250, "log10_per_second": {"r²SCAN+rVV10": null, "CCSD(T) on a cluster": 11.9, "HSE06-D3(BJ)": null, "rev-vdW-DF2": null, "RPBE": null, "ωB97M-V on a cluster": null}}, {"celsius": 600, "log10_per_second": {"r²SCAN+rVV10": null, "CCSD(T) on a cluster": 12.1, "HSE06-D3(BJ)": null, "rev-vdW-DF2": null, "RPBE": null, "ωB97M-V on a cluster": null}}]}]}, "notes": ["Where two minima follow each other on the path, the saddle between them wasn't located. They can differ in conformation or in bonding."], "states": {"about": "All of these are r²SCAN+rVV10's, unless a key names another method. An atom's number is its place in the cell, and a bonded neighbour is any atom within about 1.3 times the sum of the covalent radii, which at a saddle can be a mere contact. Energies count from the surface before the step, with any arriving gas far away. An imaginary wavenumber is from DFT's curvature along a direction that the optimiser's model gave, so its size is roughly a lower limit. Stiff vibrations are the harmonic ones above 1300 cm⁻¹, of the atoms around the reacting bonds alone. A slab's gap and edges are those of the whole thin slab at its k-points, surface states and underside included, so they aren't the material's own. Where a molecule has no bound empty level, its LUMO is a state of its box. The dipole is the whole cell's, and is positive where its positive end is on top. Bader's charges are from VASP's smooth valence density, in basins that critic2 found, and in tests lay up to 0.23 e from those of our DFT code (about 6% of Si's, and 10% of H's). ", "in_order": [{"state": "the surface before the step", "is": "a minimum", "lengths_Å": {"Si69–O76": 1.61}, "stiff_vibrations_per_cm": [3728], "bonded_neighbours_Å": {"Si69": "O77 1.60, O76 1.61, O90 1.62, O58 1.65", "O76": "Si69 1.61, Si67 1.61"}, "bader_charges_e": {"Si69": 3.23, "O76": -1.61}, "gap_eV": {"r²SCAN+rVV10": 5.6, "HSE06-D3(BJ)": 6.5}, "band_edges_from_the_vacuum_eV": {"r²SCAN+rVV10": {"highest_filled": -7.0, "lowest_empty": -1.4}, "HSE06-D3(BJ)": {"highest_filled": -7.68, "lowest_empty": -1.18}}, "dipole_e_Å": -0.08, "angles_deg": {"Si69–O76–Si67": 120}}, {"state": "the first arriving gas", "is": "a molecule of HF", "lengths_Å": {"F138–H139": 0.92}, "stiff_vibrations_per_cm": [4055], "bonded_neighbours_Å": {"F138": "H139 0.92", "H139": "F138 0.92"}, "bader_charges_e": {"F138": -0.77, "H139": 0.77}, "homo_lumo_gap_eV": {"r²SCAN+rVV10": 9.72, "HSE06-D3(BJ)": 10.73}}, {"state": "the second arriving gas", "is": "a molecule of H₂O", "lengths_Å": {"O140–H141": 0.96}, "stiff_vibrations_per_cm": [1629, 3778, 3882], "bonded_neighbours_Å": {"O140": "H141 0.96, H142 0.96", "H141": "O140 0.96"}, "bader_charges_e": {"O140": -1.25, "H141": 0.62}, "homo_lumo_gap_eV": {"r²SCAN+rVV10": 7.19, "HSE06-D3(BJ)": 7.95}}, {"state": "the adsorbed complex", "is": "a minimum off the path, the lowest that was found with the gas whole, which may lie at another site", "energy_eV": -1.22, "lengths_Å": {"O140–H139": 1.43, "F138–H139": 1.01, "O140–H141": 0.97, "F138–H91": 1.7, "H142–O92": 1.78}, "stiff_vibrations_per_cm": [1654, 2481, 3399, 3421, 3728], "bonded_neighbours_Å": {"H91": "O90 0.98", "O92": "H93 0.98, Si72 1.63", "F138": "H139 1.01", "H139": "F138 1.01", "O140": "H141 0.97, H142 0.98", "H141": "O140 0.97", "H142": "O140 0.98"}, "bader_charges_e": {"H91": 0.7, "O92": -1.5, "F138": -0.81, "H139": 0.74, "O140": -1.3, "H141": 0.67, "H142": 0.69, "sum over the atoms from the gas": -0.01}, "gap_eV": {"r²SCAN+rVV10": 5.58, "HSE06-D3(BJ)": 6.49}, "dipole_e_Å": -0.18}, {"state": "the path's start", "is": "a minimum", "energy_eV": -0.97, "lengths_Å": {"Si69–F138": 3.56, "O140–H139": 1.59, "O76–H141": 1.92, "F138–H139": 0.96, "O140–H141": 0.97, "Si69–O76": 1.62}}, {"state": "saddle 1", "is": "a saddle", "energy_eV": -0.3, "lengths_Å": {"Si69–F138": 1.76, "O140–H139": 1.0, "O76–H141": 1.27, "F138–H139": 1.6, "O140–H141": 1.15, "Si69–O76": 1.7}, "angles_deg": {"H139–F138–Si69": 120, "O76–Si69–F138": 87, "F138–H139–O140": 138, "H141–O140–H139": 91, "O140–H141–O76": 165, "Si69–O76–H141": 117}, "stiff_vibrations_per_cm": [1416, 1567, 1837, 3164, 3587, 3667], "bonded_neighbours_Å": {"Si69": "O77 1.64, O90 1.65, O76 1.70, O58 1.81, F138 1.76", "O76": "Si67 1.63, Si69 1.70", "F138": "Si69 1.76", "H139": "O140 1.00", "O140": "H142 0.97, H139 1.00, H141 1.15", "H141": "O140 1.15"}, "bader_charges_e": {"Si69": 3.25, "O76": -1.57, "F138": -0.85, "H139": 0.71, "O140": -1.27, "H141": 0.68}, "gap_eV": {"r²SCAN+rVV10": 5.78, "HSE06-D3(BJ)": 6.57}, "dipole_e_Å": 0.28}, {"state": "intermediate 1", "is": "a minimum", "energy_eV": -0.31, "lengths_Å": {"Si69–F138": 1.71, "O140–H139": 0.98, "O76–H141": 1.12, "F138–H139": 1.93, "O140–H141": 1.3, "Si69–O76": 1.72}}, {"state": "intermediate 2", "is": "a minimum", "energy_eV": 0.25, "lengths_Å": {"Si69–F138": 1.66, "O140–H139": 0.97, "O76–H141": 1.01, "F138–H139": 2.43, "O140–H141": 1.6, "Si69–O76": 2.02}}, {"state": "saddle 2", "is": "a saddle", "energy_eV": 0.27, "lengths_Å": {"Si69–F138": 1.63, "O140–H139": 0.96, "O76–H141": 0.99, "F138–H139": 2.5, "O140–H141": 1.66, "Si69–O76": 2.26}, "angles_deg": {"H139–F138–Si69": 111, "O76–Si69–F138": 72, "F138–H139–O140": 105, "H141–O140–H139": 106, "O140–H141–O76": 172, "Si69–O76–H141": 100}, "stiff_vibrations_per_cm": [1609, 3179, 3683, 3732, 3833], "bonded_neighbours_Å": {"Si69": "O90 1.63, O77 1.63, O58 1.67, O76 2.26, F138 1.63", "O76": "H141 0.99, Si67 1.61, Si69 2.26", "F138": "Si69 1.63", "H139": "O140 0.96", "O140": "H139 0.96, H142 0.97", "H141": "O76 0.99"}, "bader_charges_e": {"Si69": 3.24, "O76": -1.52, "F138": -0.85, "H139": 0.65, "O140": -1.28, "H141": 0.72}, "gap_eV": {"r²SCAN+rVV10": 5.69, "HSE06-D3(BJ)": 6.47}, "dipole_e_Å": 0.23}, {"state": "the path's end", "is": "a minimum", "energy_eV": 0.24, "lengths_Å": {"Si69–F138": 1.6, "O140–H139": 0.96, "O76–H141": 0.98, "F138–H139": 2.58, "O140–H141": 1.72, "Si69–O76": 2.66}, "stiff_vibrations_per_cm": [1615, 3359, 3595, 3740, 3842], "bonded_neighbours_Å": {"Si69": "F138 1.60, O90 1.61, O77 1.62, O58 1.66", "O76": "H141 0.98, Si67 1.60", "F138": "Si69 1.60", "H139": "O140 0.96", "O140": "H139 0.96, H142 0.96", "H141": "O76 0.98"}, "bader_charges_e": {"Si69": 3.24, "O76": -1.51, "F138": -0.85, "H139": 0.64, "O140": -1.26, "H141": 0.71}, "gap_eV": {"r²SCAN+rVV10": 5.66, "HSE06-D3(BJ)": 6.49}, "dipole_e_Å": 0.16}, {"state": "the surface after the step", "is": "a minimum", "lengths_Å": {"Si69–F138": 1.6, "O76–H141": 0.96, "Si69–O76": 2.77}, "stiff_vibrations_per_cm": [3575, 3835], "bonded_neighbours_Å": {"Si69": "F138 1.60, O90 1.60, O77 1.62, O58 1.66", "O76": "H141 0.96, Si67 1.62", "F138": "Si69 1.60", "H141": "O76 0.96"}, "bader_charges_e": {"Si69": 3.24, "O76": -1.44, "F138": -0.85, "H141": 0.66}, "gap_eV": {"r²SCAN+rVV10": 5.62, "HSE06-D3(BJ)": 6.51}, "band_edges_from_the_vacuum_eV": {"r²SCAN+rVV10": {"highest_filled": -6.95, "lowest_empty": -1.34}, "HSE06-D3(BJ)": {"highest_filled": -7.61, "lowest_empty": -1.1}}, "dipole_e_Å": -0.02}, {"state": "the leaving gas", "is": "a molecule of H₂O", "lengths_Å": {"O140–H139": 0.96}, "stiff_vibrations_per_cm": [1629, 3778, 3883], "bonded_neighbours_Å": {"H139": "O140 0.96", "O140": "H142 0.96, H139 0.96"}, "bader_charges_e": {"H139": 0.61, "O140": -1.23}, "homo_lumo_gap_eV": {"r²SCAN+rVV10": 7.2, "HSE06-D3(BJ)": 7.96}}]}, "structures": {"about": "Positions in Å of the reacting groups and the atoms that hold them, with the vacuum along +z. The minima and saddles are r²SCAN+rVV10's. The slab is periodic in its plane, so two bonded atoms may be printed a cell apart.", "the path's start": "O58 5.84 11.26 12.69; Si67 3.36 10.26 13.93; Si69 5.96 11.24 14.34; O76 4.57 10.64 14.93; O77 5.99 12.75 14.86; O90 7.13 10.24 14.85; F138 7.07 11.91 17.65; H139 6.24 11.43 17.72; O140 4.83 10.70 17.76; H141 4.59 10.50 16.84; H142 4.15 11.31 18.06", "saddle 1": "O58 5.90 11.13 12.84; Si67 3.39 10.28 13.84; Si69 6.12 11.18 14.64; O76 4.56 10.59 14.93; O77 5.98 12.82 14.64; O90 7.36 10.10 14.64; F138 6.32 11.22 16.39; H139 5.07 10.96 17.34; O140 4.15 10.54 17.29; H141 4.21 10.49 16.15; H142 3.48 11.19 17.53", "saddle 2": "O58 6.05 11.04 12.87; Si67 3.30 10.41 13.96; Si69 6.47 10.84 14.48; O76 4.29 11.16 14.98; O77 6.41 12.33 15.15; O90 7.99 10.30 14.68; F138 5.90 9.49 15.18; H139 5.27 9.91 17.56; O140 4.45 10.42 17.52; H141 4.28 10.85 15.92; H142 4.61 11.23 18.01", "the path's end": "O58 6.10 11.01 12.87; Si67 3.27 10.43 14.04; Si69 6.61 10.80 14.44; O76 4.08 11.25 15.15; O77 6.44 12.26 15.12; O90 8.08 10.20 14.69; F138 5.86 9.58 15.15; H139 5.34 9.87 17.66; O140 4.49 10.34 17.65; H141 4.21 10.82 16.03; H142 4.66 11.17 18.12"}, "notes_on_the_results": {"doubts": ["Intermediate 2 lies 0.56 eV above intermediate 1. No path up to it was converged, so a higher saddle may lie there.", "Another proposed path, which might be lower, came to nothing in DFT. What stays took another site."]}, "run_times": ["search for the lowest product with the learned potential PET-MAD and D3(BJ), 2 runs (139 to 142 atoms): 677 to 1,090 s each on 16 vCPUs (AMD EPYC, Intel Xeon).", "search for the step's paths with the learned potential PET-MAD and D3(BJ) (142 atoms): 5,168 s on 16 vCPUs (Intel Xeon).", "starts for a second search with the learned potential PET-MAD and D3(BJ) (142 atoms): 413 s on 8 vCPUs (Intel Xeon).", "searches for saddles and their ends with a learned potential, and not DFT (142 atoms): 92 s on one shared H100.", "single points on a second search's paths with the learned potential PET-MAD and D3(BJ) (142 atoms): 918 s on 4 vCPUs (AMD EPYC).", "first guesses at the step's saddles with the learned potential PET-MAD and D3(BJ) (139 atoms): 651 s on 16 vCPUs (AMD EPYC).", "relaxations with a learned potential, and not DFT (139 atoms): 56 s on one shared H100.", "checks of the proposed structures with the learned potential PET-MAD and D3(BJ) (139 atoms): 43 s on 8 vCPUs (AMD EPYC).", "search for adsorbed complexes with the learned potential PET-MAD and D3(BJ), 2 runs (142 atoms): 1,045 to 1,639 s each on 16 vCPUs (AMD EPYC, Intel Xeon).", "single points of a molecule or a capped cluster in HSE06-D3(BJ), ωB97M-V, r²SCAN+rVV10, in a triple-zeta basis, in PySCF, 9 runs (2 to 17 atoms): 10 to 137 s each on 8 vCPUs (AMD EPYC, Intel Xeon).", "CCSD(T) of a molecule or a capped cluster in a triple-zeta basis, with MP2 in a quadruple-zeta one, in PySCF, 4 runs (2 to 12 atoms): 6 to 124 s each on 8 vCPUs (AMD EPYC, Intel Xeon).", "CCSD(T) of a molecule or a capped cluster in a triple-zeta basis, with MP2 in a quadruple-zeta one, in PySCF, 5 runs (14 to 17 atoms): 209 to 552 s each on 16 vCPUs (AMD EPYC, Intel Xeon)."]}